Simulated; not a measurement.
{"molecule": "ScMe3", "what": "How trimethylscandium ionises, takes up an electron and breaks into ions, in the gas", "formula": "C3H9Sc", "ligands": {"Me": "methyl"}, "about": "Each species is calculated as one molecule in vacuum, in its lowest form found. Molecules are chosen to fill series, and some have never been made.", "series": ["The ions of MMe3, in the gas", "The ions of ScX3, in the gas", "The ions of ScMeₙ, in the gas", "The ions of ScMe₃₋ₙClₙ, in the gas", "The ions of ScMe₃₋ₙ(OH)ₙ, in the gas", "Ions by the loss of Me from MMe3, in the gas", "Ions by the loss of X from ScX3, in the gas", "Ions by the loss of Me from ScMeₙ, in the gas"], "method": {"program": "PySCF 2.15.1, with density fitting. Our own code converges most of its orbitals, by direct minimisation, moves the atoms, and does some of its sums in a faster order.", "structures": "Relaxed in ωB97X-D3(BJ) and def2-TZVP (def2-SVP on C and H past 12 atoms), with core potentials beyond Kr, and with diffuse s and p functions for an anion. Differences of its forces gave the harmonic vibrations. Hirshfeld's charges and spins rest on spherical, spin-restricted Hartree–Fock atoms in their ground configurations, with fractional fillings.", "search": "A neutral's shapes, conformers and spins were searched with the learned potential OrbMol-v2, and then with DFT. Each ion was relaxed in its likely spins, first in def2-SVP, from the neutral's structure, from forms that the potential proposed and, with up to 8 atoms, from stretched and bent ones. It's the lowest form that any start reached, even if its bonds changed. Other isomers weren't searched for, and may lie lower.", "energies": "Differences of single points on those structures, with all electrons and scalar relativity (X2C), in x2c-TZVPPall with diffuse s, p and d functions (on H, x2c-TZVPall with a diffuse s). Each electronic state is the lowest found in ωB97X-D3(BJ), and the other methods start from it. Open shells are unrestricted, and so is a singlet where that was found to lower it. The main method is ωB97M-V, whose VV10 term is added after convergence, and B2GP-PLYP is a double hybrid. Each species has the spin that is lowest in ωB97M-V, unless all three other functionals put another lower. PBE0, and r²SCAN more so, tend to spread a hole or an extra electron too widely, which makes such ions too stable. An anion counts only if it holds its electron, in ωB97M-V and at its own structure, since the energy of one that doesn't depends on the basis.", "CCSD(T)": "On BHandHLYP's determinant of the same state, in x2c-QZVPPall with diffuse s to f functions (on H, x2c-TZVPPall with diffuse s and p). The empty orbitals are cut to the natural ones with fillings over about 10⁻⁴, and MP2 adds the rest. The valence is correlated, with the outer core of groups 1 to 12 and the filled d shell of groups 13 and 14. It isn't extrapolated to a complete basis.", "shared_terms": "Every method's value includes the same spin–orbit shift, from two-component X2C with Boettger's screening, in a split-valence basis, with 30% exact and 70% non-collinear Slater exchange, whose spin part is scaled where a transition metal's spin would otherwise change. In tests that scaling itself lowered a state by up to 0.14 eV (2% of an ionisation energy), and which states had it isn't recorded. The shift can also miss much of a degenerate level's lowering, which matters most in small radicals of heavy metals. Adiabatic values and thresholds are for 0 K, with the same unscaled zero-point energies. Vertical ones have none. An affinity is positive where the anion lies below the neutral.", "neutrals_whose_search_was_refined_in_PBE0-D3(BJ)_in_dft": ["ScMe3", "ScMe2", "CH3"]}, "checks_against_measurements": ["On 24 measured vertical ionisation energies of transition metals' compounds (d⁰ and d¹⁰ halides and oxides, metallocenes and two carbonyls), ωB97M-V is off by a mean of 0.22 eV (2.3%), which passes the limit of 5% that was set beforehand, as do its trends. It had no case like this one, so this counts as unchecked.", "On 23 measured adiabatic ionisation energies of transition metals' compounds (small oxides, carbonyls, Cp compounds and three monofluorides), ωB97M-V is off by a mean of 0.22 eV (2.9%), which passes the limit of 5% that was set beforehand, as do its trends. It had no case like this one, so this counts as unchecked.", "On 36 measured adiabatic electron affinities of transition metals' compounds (mostly oxides and carbonyls, with only two halides), ωB97M-V is off by a mean of 0.20 eV (9.8%), which passes the limit of 12% that was set beforehand, as do its trends. It had no case like this one, so this counts as unchecked.", "On 14 measured vertical detachment energies (two thirds of them of metal halides' closed-shell anions), ωB97M-V is off by a mean of 0.13 eV (2.7%), but that is too few to judge. It gave no value for 1 more. Its mean signed error is -2.0%, and its largest is 0.22 eV. Its differences between related molecules are 17% off, and 5 of the 5 that are clearly not zero have the right sign. The other methods' mean errors are PBE0-D3(BJ) 11.1% on 14, r²SCAN-D4 15.0% on 14, B2GP-PLYP-D3(BJ) 5.4% on 14, CCSD(T) 1.2% on 14.", "On 16 measured thresholds of dissociative ionisation (of halomethanes, three hydrides and three carbonyls), ωB97M-V is off by a mean of 0.25 eV (2.1%), which passes the limit of 3% that was set beforehand, as do its trends. It had no case like this one, so this counts as unchecked.", "Vertical affinities and the other thresholds have no check of their own."], "check_of_the_search": "120 of these molecules, of up to 25 atoms, were drawn at random and calculated again from other starts, with twice the search. Of 63 main-group ones, 59 kept their ionisation energies and adiabatic affinity within 0.05 eV (about 0.5% of an ionisation energy), and in 1 a value changed by over 0.2 eV or only one search found the ion. Of 57 with a transition metal, 54 kept their ionisation energies and adiabatic affinity within 0.05 eV (about 0.5% of an ionisation energy), and in none a value changed by over 0.2 eV or only one search found the ion.", "check_in_a_second_code": "Psi4 1.11 repeated ωB97M-V's single points for 56 small molecules drawn at random, from its own first guess and with no search for the electronic state. Of 99 adiabatic ionisation energies and affinities, 88 agree within 0.02 eV (about 0.2% of an ionisation energy, or 1% of an affinity), and 9 differ by over 0.1 eV. In 8 of those Psi4's total energies are the higher, as they would be if it stopped in a higher state. The median difference is 0.3 meV. ", "doubts": ["Some of these results are doubtful; see the notes after them."], "ionisation": {"vertical_ionisation_energy": {"eV": {"ωB97M-V": 8.94, "PBE0-D3(BJ)": 8.58, "r²SCAN-D4": 8.32, "B2GP-PLYP-D3(BJ)": 8.8, "CCSD(T)": 8.99}, "agreement": "They agree on its sign, and span 0.67 eV (7% of ωB97M-V's).", "of_which_eV": {"spin–orbit": 0.0}}, "adiabatic_ionisation_energy": {"eV": {"ωB97M-V": 8.17, "PBE0-D3(BJ)": 7.99, "r²SCAN-D4": 7.83, "B2GP-PLYP-D3(BJ)": 8.09, "CCSD(T)": 8.23}, "agreement": "They agree on its sign, and span 0.40 eV (5% of ωB97M-V's).", "of_which_eV": {"zero-point": -0.02, "spin–orbit": 0.0}}, "the_ion's_relaxation_from_the_neutral's_structure_in_ωB97M-V_eV": -0.76, "the_orbital_that_is_emptied_in_ωB97M-V": {"percent_on": {"C 2p": 76, "Sc 3d": 11, "C 2s": 5}, "rms_radius_Å": 2.0, "without_that_electron_it_is_a": "doublet"}}, "attachment": {"vertical_electron_affinity": {"eV": {"ωB97M-V": 0.35, "PBE0-D3(BJ)": 0.5, "r²SCAN-D4": 0.56, "B2GP-PLYP-D3(BJ)": 0.44, "CCSD(T)": 0.44}, "agreement": "They agree on its sign, and span 0.21 eV (60% of ωB97M-V's).", "of_which_eV": {"spin–orbit": 0.0}}, "adiabatic_electron_affinity": {"eV": {"ωB97M-V": 0.53, "PBE0-D3(BJ)": 0.68, "r²SCAN-D4": 0.75, "B2GP-PLYP-D3(BJ)": 0.65, "CCSD(T)": 0.71}, "agreement": "They agree on its sign, and span 0.22 eV (42% of ωB97M-V's).", "of_which_eV": {"zero-point": 0.03, "spin–orbit": 0.0}}, "anion's_vertical_detachment_energy": {"eV": {"ωB97M-V": 0.65, "PBE0-D3(BJ)": 0.79, "r²SCAN-D4": 0.81, "B2GP-PLYP-D3(BJ)": 0.76, "CCSD(T)": 0.84}, "agreement": "They agree on its sign, and span 0.19 eV (29% of ωB97M-V's).", "of_which_eV": {"spin–orbit": 0.0}}, "the_ion's_relaxation_from_the_neutral's_structure_in_ωB97M-V_eV": -0.15, "the_extra_electron's_orbital_in_the_relaxed_anion_in_ωB97M-V": {"percent_on": {"Sc 3d": 35, "Sc 4s": 32, "beyond the free atoms' filled and partly filled shells": 27}, "rms_radius_Å": 2.5, "without_that_electron_it_is_a": "singlet"}}, "breaking": {"a_threshold_is": "The least energy that an electron has to bring, for two parts at rest in their lowest forms. An ion can appear later than that, since no barrier or rate of breaking is calculated, and attachment happens only at the molecule's resonances, which aren't calculated either. A negative threshold means that the step gives out energy. To break a bond into neutrals or an ion pair, an electron usually has to excite the molecule first, which can take several eV more than the energy given. Only the breaks that are listed were calculated, and another, such as one within a ligand or the loss of H2 or HX, may need less.", "breaks": [{"parts": [{"species": "ScMe2", "name": "dimethylscandium", "spins": {"ScMe2": "doublet", "ScMe2⁺": "singlet", "ScMe2⁻": "singlet"}, "in_ωB97M-V_eV": {"adiabatic ionisation energy": 6.0, "adiabatic electron affinity": 0.73}}, {"species": "CH3", "name": "methyl radical", "spins": {"CH3": "doublet", "CH3⁺": "singlet", "CH3⁻": "singlet"}, "in_ωB97M-V_eV": {"adiabatic ionisation energy": 9.74, "adiabatic electron affinity": 0.05}}], "thresholds": [{"bond dissociation energy at 0 K": "ScMe3 → ScMe2 + CH3", "eV": {"ωB97M-V": 2.93, "PBE0-D3(BJ)": 2.79, "r²SCAN-D4": 2.67, "B2GP-PLYP-D3(BJ)": 2.87, "CCSD(T)": 3.03}, "agreement": "They agree on its sign, and span 0.36 eV (12% of ωB97M-V's).", "of_which_eV": {"zero-point": -0.1, "spin–orbit": 0.0}}, {"dissociative ionisation": "e⁻ + ScMe3 → ScMe2⁺ + CH3 + 2 e⁻", "eV": {"ωB97M-V": 8.93, "PBE0-D3(BJ)": 8.81, "r²SCAN-D4": 8.65, "B2GP-PLYP-D3(BJ)": 8.92, "CCSD(T)": 9.11}, "agreement": "They agree on its sign, and span 0.46 eV (5% of ωB97M-V's).", "of_which_eV": {"zero-point": -0.08, "spin–orbit": 0.0}, "dissociation_energy_of_ScMe3⁺_into_these_in_ωB97M-V_eV": 0.77}, {"dissociative ionisation": "e⁻ + ScMe3 → ScMe2 + CH3⁺ + 2 e⁻", "eV": {"ωB97M-V": 12.66, "PBE0-D3(BJ)": 12.79, "r²SCAN-D4": 12.83, "B2GP-PLYP-D3(BJ)": 12.64, "CCSD(T)": 12.84}, "agreement": "They agree on its sign, and span 0.20 eV (2% of ωB97M-V's).", "of_which_eV": {"zero-point": -0.06, "spin–orbit": 0.0}, "dissociation_energy_of_ScMe3⁺_into_these_in_ωB97M-V_eV": 4.5}, {"dissociative attachment": "e⁻ + ScMe3 → ScMe2⁻ + CH3", "eV": {"ωB97M-V": 2.2, "PBE0-D3(BJ)": 2.14, "r²SCAN-D4": 1.94, "B2GP-PLYP-D3(BJ)": 2.09, "CCSD(T)": 2.08}, "agreement": "They agree on its sign, and span 0.26 eV (12% of ωB97M-V's).", "of_which_eV": {"zero-point": -0.14, "spin–orbit": 0.0}, "dissociation_energy_of_ScMe3⁻_into_these_in_ωB97M-V_eV": 2.73}, {"dissociative attachment": "e⁻ + ScMe3 → ScMe2 + CH3⁻", "eV": {"ωB97M-V": 2.88, "PBE0-D3(BJ)": 2.87, "r²SCAN-D4": 2.8, "B2GP-PLYP-D3(BJ)": 2.91, "CCSD(T)": 2.98}, "agreement": "They agree on its sign, and span 0.18 eV (6% of ωB97M-V's).", "of_which_eV": {"zero-point": -0.13, "spin–orbit": 0.0}, "dissociation_energy_of_ScMe3⁻_into_these_in_ωB97M-V_eV": 3.41}, {"ion pair": "e⁻ + ScMe3 → ScMe2⁺ + CH3⁻ + e⁻", "eV": {"ωB97M-V": 8.88, "PBE0-D3(BJ)": 8.89, "r²SCAN-D4": 8.78, "B2GP-PLYP-D3(BJ)": 8.97, "CCSD(T)": 9.05}, "agreement": "They agree on its sign, and span 0.27 eV (3% of ωB97M-V's).", "of_which_eV": {"zero-point": -0.11, "spin–orbit": 0.0}}]}], "notes": ["In ωB97M-V the lowest dissociative ionisation here is e⁻ + ScMe3 → ScMe2⁺ + CH3 + 2 e⁻, at 8.93 eV. It's the lowest in the other methods too.", "In ωB97M-V the lowest dissociative attachment here is e⁻ + ScMe3 → ScMe2⁻ + CH3, at 2.20 eV. It's the lowest in the other methods too."]}, "structures": [{"species": "ScMe3", "spin": "singlet", "in_ωB97X-D3(BJ)": {"parts": [{"part": "Sc", "count": 1, "Hirshfeld_charge_e": 0.8}, {"part": "Me", "count": 3, "distances_Å": {"Sc–C": 2.19}, "Hirshfeld_charge_e": -0.27}], "angles_degrees": {"C–Sc–C": [120]}, "zero_point_energy_eV": 2.725, "atoms_Å": "Sc 0.000 0.000 0.000; C 1.758 -1.202 0.509; H 1.493 -2.039 1.187; H 2.559 -0.625 1.008; H 2.214 -1.672 -0.385; C -0.009 2.151 0.410; H 0.388 2.377 1.420; H -1.017 2.603 0.350; H 0.632 2.713 -0.298; C -1.832 -0.988 -0.682; H -2.714 -0.671 -0.092; H -1.781 -2.092 -0.622; H -2.068 -0.739 -1.736"}}, {"species": "ScMe3⁺", "spin": "doublet", "⟨S²⟩_in_ωB97M-V": 0.75, "starts_relaxed": {"by the learned potential": 16, "by DFT": 2}, "in_ωB97X-D3(BJ)": {"parts": [{"part": "Sc", "count": 1, "Hirshfeld_charge_e": 0.93, "Hirshfeld_spin": 0.16}, {"part": "Me", "count": 1, "distances_Å": {"Sc–C": 2.51}, "Hirshfeld_charge_e": 0.31, "Hirshfeld_spin": 0.83}, {"part": "Me", "count": 2, "distances_Å": {"Sc–C": 2.096}, "Hirshfeld_charge_e": -0.12, "Hirshfeld_spin": 0.0}], "angles_degrees": {"C–Sc–C": [105, 107]}, "zero_point_energy_eV": 2.707, "atoms_Å": "Sc 0.000 0.000 0.000; C -1.891 1.430 -0.826; H -1.612 1.176 -1.859; H -2.830 1.036 -0.418; H -1.431 2.308 -0.350; C 1.360 1.337 0.870; H 1.629 2.124 0.141; H 2.293 0.798 1.119; H 0.991 1.828 1.789; C 0.921 -0.752 -1.726; H 0.254 -1.352 -2.372; H 1.781 -1.387 -1.438; H 1.327 0.084 -2.325"}}, {"species": "ScMe3⁻", "spin": "doublet", "⟨S²⟩_in_ωB97M-V": 0.75, "starts_relaxed": {"by the learned potential": 16, "by DFT": 2}, "in_ωB97X-D3(BJ)": {"parts": [{"part": "Sc", "count": 1, "Hirshfeld_charge_e": 0.15, "Hirshfeld_spin": 0.9}, {"part": "Me", "count": 3, "distances_Å": {"Sc–C": 2.245}, "Hirshfeld_charge_e": -0.39, "Hirshfeld_spin": 0.04}], "angles_degrees": {"C–Sc–C": [110]}, "zero_point_energy_eV": 2.694, "atoms_Å": "Sc 0.000 0.000 0.000; C -1.887 1.134 -0.443; H -2.606 0.548 -1.051; H -2.418 1.438 0.482; H -1.665 2.062 -1.009; C 1.367 1.265 1.253; H 2.316 0.747 1.501; H 0.901 1.565 2.214; H 1.638 2.200 0.720; C 1.022 -0.565 -1.917; H 0.374 -1.182 -2.573; H 1.954 -1.142 -1.748; H 1.302 0.339 -2.497"}}], "notes_on_the_results": {"doubts": ["In the reference determinant of CCSD(T), ScMe2⁻ is a mixture of spins (⟨S²⟩ is 0.45, against 0.00 for a pure singlet), which makes CCSD(T) less sure."]}, "run_times": ["ωB97X-D3(BJ) relaxations of a neutral species, with its vibrations, and its single points in four functionals and with spin–orbit coupling, and its ions at that structure, its Hartree–Fock orbitals and its dipole in small fields, in PySCF, 3 runs (4 to 13 atoms): 35 to 538 s each on 4 vCPUs (AMD EPYC, Intel Xeon).", "CCSD(T) in a quadruple-zeta basis, in PySCF, 9 runs (9 to 13 atoms): 55 to 1,081 s each on 8 vCPUs (AMD EPYC).", "search over the ions' shapes, conformers and spins, with the learned potential OrbMol-v2, 3 runs (4 to 13 atoms): 24 to 41 s each on 4 vCPUs (AMD EPYC).", "ωB97X-D3(BJ) relaxations of a cation, with its vibrations, and its single points in four functionals and with spin–orbit coupling, in PySCF, 3 runs (4 to 13 atoms): 17 to 499 s each on 4 vCPUs (AMD EPYC).", "ωB97X-D3(BJ) relaxations of an anion, with its vibrations, and its single points in four functionals and with spin–orbit coupling, in PySCF, 3 runs (4 to 13 atoms): 29 to 675 s each on 4 vCPUs (AMD EPYC).", "CCSD(T) in a quadruple-zeta basis, in PySCF, 3 runs (4 atoms): 9 to 14 s each on 4 vCPUs (AMD EPYC)."]}